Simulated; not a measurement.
{"series": "The residual resistivity of RuAl (CsCl type) with C between the sites", "what_changes": "their number", "about": "These values are gathered from the members' own records, and the series may have further members that aren't given here. A pair of members is compared in the methods that have both. The methods disagree on it if two put it in opposite orders, each by more than any stated margin, and it's otherwise too close to tell if one is within that margin. Signs are counted likewise. A percentage is null where the mean size is within the margin. Agreement between methods doesn't show that they're right.", "quantities": [{"quantity": "the residual resistivity, in µΩ·cm", "methods_and_checks": ["The Kubo–Greenwood formula on plane-wave DFT in VASP, with our own extrapolation from an added scattering rate η to none, in three random supercells of about 200 sites, with their atoms at rest after relaxations by a learned potential and then PBEsol. That potential alone chose the place between the sites. The cells' scatter leaves a value unsure by several per cent or more, in all the methods alike, so close members' order is unsure. We didn't calculate whether a crystal would hold so much disorder. We compared about 680 of our results with about 3 defects for each 100 sites, in PBEsol, with the dilute limit by another method and program, which they needn't match exactly. In hosts with ample carriers, about 530 defects with no spin gave a median of 0.99 times that limit, with four fifths between 0.78 and 1.22 times, and all between 0.3 and 2.5. Another 70 weak scatterers, whose limit is under 5 µΩ·cm, gave 0.8 to 2.3 times, and 34 that were run with spin 0.2 to 1.9. In semimetals and other hosts with few carriers, 46 gave 0.1 to 3.3 times. That leaves out the cases that we call unresolved and ten whose guests lay in another place, and no larger amount was compared. The functionals share these errors, so their spread is no bound on them. This method narrowly passed its lab check on crystals. r²SCAN (or PBEsol, for three with moments) was off by a factor of 1.32 on average, where our limit for passing is 1.35, against the measured residual resistivities of 21 crystals with 2 to 26% of vacancies or solutes. It gave 0.6 to 1.3 times the measured value, but 3.5 times for one nitride whose perfect crystal is unstable. It put in the right order all ten pairs that differ only in amount, and whose measured values differ by over 20%. None had interstitials or exchanged atoms, and none was of NiAl, TiN, Ru, Mo, Rh or Ir."], "members": [{"member": "2.8 for each 100 of all its sites", "r²SCAN": 10.3, "PBEsol": 10.0, "LDA": 10.0}, {"member": "6.1 for each 100 of all its sites", "r²SCAN": 29.4, "PBEsol": 28.9, "LDA": 28.9}, {"member": "11.8 for each 100 of all its sites", "r²SCAN": 87.6, "PBEsol": 84.7, "LDA": 83.4}], "agreement": {"margin": 2.0, "all methods": {"on_each_member's_sign": {"agree": 3, "disagree": 0}, "on_each_pair's_order": {"agree": 3, "disagree": 0}}, "PBEsol against r²SCAN": {"on_each_member's_sign": {"agree": 3, "disagree": 0}, "on_each_pair's_order": {"agree": 3, "disagree": 0}, "mean_difference": -1.23, "mean_absolute_difference_as_percent_of_the_mean_size": 2.9, "mean_absolute_difference_in_changes_between_members_as_percent_of_their_mean_size": 3.4}, "LDA against r²SCAN": {"on_each_member's_sign": {"agree": 3, "disagree": 0}, "on_each_pair's_order": {"agree": 3, "disagree": 0}, "mean_difference": -1.67, "mean_absolute_difference_as_percent_of_the_mean_size": 3.9, "mean_absolute_difference_in_changes_between_members_as_percent_of_their_mean_size": 5.0}}}]}